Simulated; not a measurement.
{"property": "core-level binding energies and their shifts (XPS)", "surface": "amorphous SiO₂ with 4.1 OH per nm²", "species": "Hf(NEtMe)4 (tetrakis(ethylmethylamido)hafnium), adsorbed whole. Its Hf is bonded to 1 O of the surface; 1 of its N is bonded to 1 Si of the surface.", "structure_from": "r²SCAN+rVV10 in our DFT code relaxed it, after a search with a learned potential. It's the lowest structure found in which the adsorbate stays whole, but the search also met a lower product of a reaction. In that functional it lies at -1.55 eV from the clean slab and the free adsorbate.", "series": ["Core levels after adsorption of compounds of Hf on amorphous SiO₂ with 4.1 OH per nm², changing the ligands", "Core levels after adsorption of Hf(NEtMe)4 on hydroxylated amorphous oxides, changing the oxide", "Core levels after adsorption of Hf(NEtMe)4 on hydroxylated SiO₂, changing its form and face", "Core levels after adsorption of Hf(NEtMe)4 on the metals, nitrides and oxides that meet in selective deposition, changing the surface", "Core levels after adsorption of Hf(NEtMe)4 on amorphous SiO₂, changing how the surface is ended"], "slab": "The slab was cut from a glass that the learned potential PET-MAD-S 1.6 quenched from the melt, and that r²SCAN+rVV10 relaxed to zero stress. Its lower part is held, and the cut bonds there are capped with H or OH. That potential chose which silanols to condense, and annealed the top, and r²SCAN+rVV10 then chose among several forms. Here its cell has 60 O, 29 Si, 44 H, Hf, 12 C and 4 N in all, on 1.45 nm², which makes 0.69 of the added species per nm². This is one patch of 1.5 nm² of one glass, whose sites differ from each other and from other patches'. It has strained small rings, and hollows about 5 Å deep. The clean face is metastable, as a rearranged form of a slab of 101 atoms lies about 1.6 eV lower in r²SCAN+rVV10.", "definition": "A binding energy is the energy that takes one electron out of that atom's core shell, with the other electrons relaxed and the nuclei held, as in the main line of an X-ray photoelectron spectrum (XPS). It counts from the clean face's vacuum level, with the substrate's own lines held where they are on the clean face, as spectra are aligned in practice. A measured spectrum counts from the sample's Fermi level, and so lies several eV lower, so it's the distances between the lines here, the substrate's included, that compare with one. A shift is this line less the other, so that a positive one is a higher binding energy. Its initial-state part is the change in the depth of the shell's Kohn–Sham level without a hole, and its final-state part is the rest, which is negative where the hole is better screened. Satellites, multiplets and vibrations are left out.", "method": "Plane-wave PAW DFT in VASP 6.6.1, in r²SCAN, HSE06 and PBEsol, all on that one structure, with a cutoff of 450 eV, real-space projectors, Gaussian smearing of 0.05 eV, the Γ point, and the Coulomb kernel cut off across the vacuum. The PAW files are O, Si_GW, H, Hf_sv_GW, C and N_GW. Each energy is the difference of two self-consistent total energies, with and without the hole (ΔSCF). The hole is spherical and has no spin, and the rest of the core is frozen. The runs have no spin. The electron leaves the slab. Our own classical correction turns the thin slab, with a hole in every cell, into a thick solid with one hole. It treats the hole as a charge in a layered dielectric (after Komsa and Pasquarello, Phys. Rev. Lett. 110, 095505, 2013), whose permittivity is the slab's own answer to a field in r²SCAN. With a hole the bands' fillings are held, with few or no empty bands, so VASP's warnings of too few bands and of their order are expected. The energy is minimised until a step gains under 3 meV, or for at most 16 steps (twice, if those still gain over 30), in PBEsol from the ground state's orbitals, and then in each other functional from the last one's. That aims at the state which grows out of the ground state, though where the hole pulls an empty level down, electrons can drift into it. Charges are Bader's, from critic2, and count the hole's own. They're only a rough guide to a shift, since a hole makes its atom's basin swell, and the border between two atoms of one element moves easily. So a species' gain of Bader electrons overstates what the hole draws from the slab, most of all where its atom is bonded to the surface. A bond here is a distance within about 0.4 Å of the sum of two covalent radii.", "scale": "The calculation gives only differences, so each functional is made to match one measured line of each element, which no shift depends on: Hf 4f7/2 at 14.2 eV from the Fermi level in hafnium (as given by the X-Ray Data Booklet), with HSE06 made to match r²SCAN on HfCl4 gas instead; N 1s at 405.52 eV in NH3 gas (as given by Jana and Herbert, 2023); C 1s at 290.84 eV in CH4 gas (as given by Wang and Chong, 2025); Si 2p3/2 at 107.1 eV in SiH4 gas (our estimate from the 107.3 eV that Ozaki et al., 2016 give for Si 2p, which we take for the doublet's centre); O 1s at 539.9 eV in H2O gas (as given by Ozaki et al., 2016). ", "known_errors": "Our lab check was on OH, water and small molecules on oxides, half of them on TiO₂. r²SCAN missed 14 measured shifts between two lines of one element in one sample by 0.30 eV on average, or 11% of their mean size (HSE06 by 0.31 eV and PBEsol by 0.29 eV), and by 1.1 at most, and had the right sign in 14 of the 14 of 0.2 eV or more. It missed 4 distances between lines of unlike elements by 0.34 eV on average, or 0.16% (HSE06 by 0.26 eV and PBEsol by 0.53 eV), and by 0.5 at most. That met our own marks. It had no case like this one, with such a species on this sort of substrate, so these values' errors may be larger. A transition metal's own line in a compound is less sure: r²SCAN missed 6 measured shifts of Ti, Cr, Fe and Co between gases by 0.45 eV on average, or 18% (HSE06 by 0.30 eV). The scale of Hf is set in a metallic crystal, and carries over to other materials less well. On such scales r²SCAN's binding energies of gases were off from measurements by -0.1 to +0.1 eV for Sn, -1.2 to -0.3 eV for Ti, -1.1 to -0.3 eV for Cr, +0.3 to +0.4 eV for Fe and +0.2 to +0.9 eV for Co (at most 0.3%), and no other element was tested. A distance between such a line and another element's has that error too, and shifts between like compounds should be surer. On the molecules by which we chose the PAW files, r²SCAN's shifts differed on average from those of all-electron PySCF, whose whole core relaxes, by 0.04 eV for Hf (2%; 3 molecules; 0.25 eV in the final-state part alone), 0.04 eV for N (1%; 8 molecules; 0.02 eV in the final-state part alone), 0.05 eV for C (1%; 10 molecules; 0.03 eV in the final-state part alone), 0.18 eV for Si (7%; 6 molecules; 0.11 eV in the final-state part alone) and 0.03 eV for O (2%; 8 molecules; 0.05 eV in the final-state part alone). In tests on a few insulators and semiconductors, a line moved by 0.03 eV on average and 0.16 at most with the holes twice as far apart, at the same coverage (21 holes, in PBEsol); by 0.03 eV on average and 0.10 at most with a thicker slab (9 holes, in PBEsol); by 0.01 eV on average and 0.08 at most with a finer k-mesh (15 holes, in PBEsol); by 0.03 eV on average and 0.13 at most with a cutoff of 600 eV and exact projectors (9 holes, in r²SCAN). Between our thin slabs of one compound, the distance of the substrate's own lines from each other varies by up to about 0.4 eV (0.7 in SrTiO₃). No shift of a surface species from a free molecule was checked against measurements, and such a one also has the error of the face's vacuum level. The lines are for this coverage, and include the field of the species in the other cells. In three PBEsol tests outside metals, a quarter of the coverage moved a line by 0.14 to 0.37 eV, or 14 to 27% of the species' change to the vacuum level. A line also depends on its structure: bonds 0.02 Å shorter moved one molecule's Hf 4f by 0.22 eV.", "substrate": {"about": "Its own lines are of a hole on one atom near the clean slab's middle, which is only 5 Å under its outermost atoms, moved by their initial-state shifts to the mean of that element's atoms there.", "binding_energy_eV": {"Si 2p3/2": {"r²SCAN": 108.86, "HSE06": 108.91, "PBEsol": 108.59}, "O 1s": {"r²SCAN": 538.2, "HSE06": 538.17, "PBEsol": 538.16}}, "standard_deviation_of_those_atoms'_levels_in_r²SCAN_eV": {"Si": 0.18, "O": 0.16}, "electronic_permittivity_in_the_slab's_middle_in_r²SCAN": 2.3, "change_of_the_vacuum_level_from_the_clean_face's_in_r²SCAN_eV": -0.65}, "lines": [{"line": "Hf 4f7/2", "atom": "Hf1", "which_is": "Hf in Hf(NEtMe)4, bonded to 4 N, and to O of the surface", "atoms_like_it_with_itself": 1, "bond_lengths_ang": {"N": [2.03, 2.03, 2.06, 2.29], "surface O": [2.25]}, "height_over_the_clean_face's_outermost_heavy_atom_ang": 1.1, "binding_energy_eV": {"r²SCAN": 20.81, "HSE06": 20.82, "PBEsol": 20.47}, "shifts": [{"from": "free Hf(NEtMe)4's Hf bonded to 4 N", "eV": {"r²SCAN": 0.67, "HSE06": 0.7, "PBEsol": 0.61}, "initial-state_part_in_r²SCAN_eV": 1.25, "final-state_part_in_r²SCAN_eV": -0.58}], "in_r²SCAN": {"bader_charge_without_and_with_the_hole_e": [2.37, 2.36], "species'_gain_of_bader_electrons_with_the_hole": 0.12, "correction_for_the_hole's_images_already_included_eV": 2.5}}, {"line": "N 1s", "atom": "N2", "which_is": "N in Hf(NEtMe)4, bonded to 2 C and Hf, and to Si of the surface", "atoms_like_it_with_itself": 1, "bond_lengths_ang": {"C": [1.49, 1.5], "Hf": [2.29], "surface Si": [1.86]}, "height_over_the_clean_face's_outermost_heavy_atom_ang": 0.4, "binding_energy_eV": {"r²SCAN": 404.45, "HSE06": 404.56, "PBEsol": 404.58}, "shifts": [{"from": "free Hf(NEtMe)4's N bonded to 2 C and Hf", "eV": {"r²SCAN": 1.68, "HSE06": 1.72, "PBEsol": 1.62}, "initial-state_part_in_r²SCAN_eV": 2.16, "final-state_part_in_r²SCAN_eV": -0.48}], "in_r²SCAN": {"bader_charge_without_and_with_the_hole_e": [-1.44, -1.29], "species'_gain_of_bader_electrons_with_the_hole": 0.15, "correction_for_the_hole's_images_already_included_eV": 2.43}}, {"line": "C 1s", "atom": "C3", "which_is": "C in Hf(NEtMe)4, bonded to 3 H and N", "atoms_like_it_with_itself": 4, "bond_lengths_ang": {"H": [1.09, 1.1, 1.1], "N": [1.45]}, "height_over_the_clean_face's_outermost_heavy_atom_ang": 4.1, "binding_energy_eV": {"r²SCAN": 290.85, "HSE06": 290.88, "PBEsol": 290.81}, "shifts": [{"from": "free Hf(NEtMe)4's C bonded to 3 H and N (the mean of 4 such atoms, at 290.79 eV in r²SCAN, which lie from 290.73 to 290.92)", "eV": {"r²SCAN": 0.07, "HSE06": 0.07, "PBEsol": 0.05}, "initial-state_part_in_r²SCAN_eV": 0.55, "final-state_part_in_r²SCAN_eV": -0.48}], "in_r²SCAN": {"bader_charge_without_and_with_the_hole_e": [0.47, -0.74], "species'_gain_of_bader_electrons_with_the_hole": 0.08, "range_of_the_like_atoms'_initial-state_shifts_from_this_one_eV": [-0.03, 0.29], "correction_for_the_hole's_images_already_included_eV": 2.69}}, {"line": "N 1s", "atom": "N4", "which_is": "N in Hf(NEtMe)4, bonded to 2 C and Hf", "atoms_like_it_with_itself": 3, "bond_lengths_ang": {"C": [1.45, 1.46], "Hf": [2.03]}, "height_over_the_clean_face's_outermost_heavy_atom_ang": 1.8, "binding_energy_eV": {"r²SCAN": 403.01, "HSE06": 403.07, "PBEsol": 403.16}, "shifts": [{"from": "free Hf(NEtMe)4's N bonded to 2 C and Hf", "eV": {"r²SCAN": 0.27, "HSE06": 0.26, "PBEsol": 0.23}, "initial-state_part_in_r²SCAN_eV": 0.83, "final-state_part_in_r²SCAN_eV": -0.56}], "in_r²SCAN": {"bader_charge_without_and_with_the_hole_e": [-1.27, -1.2], "species'_gain_of_bader_electrons_with_the_hole": 0.08, "range_of_the_like_atoms'_initial-state_shifts_from_this_one_eV": [-0.3, 0.13], "correction_for_the_hole's_images_already_included_eV": 2.53}}, {"line": "C 1s", "atom": "C5", "which_is": "C in Hf(NEtMe)4, bonded to 2 H, N and C", "atoms_like_it_with_itself": 3, "bond_lengths_ang": {"H": [1.09, 1.1], "N": [1.46], "C": [1.52]}, "height_over_the_clean_face's_outermost_heavy_atom_ang": 0.5, "binding_energy_eV": {"r²SCAN": 290.88, "HSE06": 290.92, "PBEsol": 290.85}, "shifts": [{"from": "free Hf(NEtMe)4's C bonded to 2 H, N and C", "eV": {"r²SCAN": 0.07, "HSE06": 0.07, "PBEsol": 0.02}, "initial-state_part_in_r²SCAN_eV": 0.78, "final-state_part_in_r²SCAN_eV": -0.71}], "in_r²SCAN": {"bader_charge_without_and_with_the_hole_e": [0.37, -0.72], "species'_gain_of_bader_electrons_with_the_hole": 0.06, "range_of_the_like_atoms'_initial-state_shifts_from_this_one_eV": [-0.15, 0.17], "correction_for_the_hole's_images_already_included_eV": 2.44}}, {"line": "C 1s", "atom": "C6", "which_is": "C in Hf(NEtMe)4, bonded to 2 H, N and C", "atoms_like_it_with_itself": 1, "bond_lengths_ang": {"H": [1.09, 1.1], "N": [1.5], "C": [1.52]}, "height_over_the_clean_face's_outermost_heavy_atom_ang": 1.2, "binding_energy_eV": {"r²SCAN": 291.46, "HSE06": 291.53, "PBEsol": 291.42}, "shifts": [{"from": "free Hf(NEtMe)4's C bonded to 2 H, N and C", "eV": {"r²SCAN": 0.64, "HSE06": 0.67, "PBEsol": 0.58}, "initial-state_part_in_r²SCAN_eV": 1.3, "final-state_part_in_r²SCAN_eV": -0.66}], "in_r²SCAN": {"bader_charge_without_and_with_the_hole_e": [0.29, -0.78], "species'_gain_of_bader_electrons_with_the_hole": 0.09, "correction_for_the_hole's_images_already_included_eV": 2.46}}, {"line": "C 1s", "atom": "C7", "which_is": "C in Hf(NEtMe)4, bonded to 3 H and C", "atoms_like_it_with_itself": 2, "bond_lengths_ang": {"H": [1.09, 1.09, 1.09], "C": [1.52]}, "height_over_the_clean_face's_outermost_heavy_atom_ang": -0.7, "binding_energy_eV": {"r²SCAN": 289.81, "HSE06": 289.83, "PBEsol": 289.77}, "shifts": [{"from": "free Hf(NEtMe)4's C bonded to 3 H and C", "eV": {"r²SCAN": -0.31, "HSE06": -0.3, "PBEsol": -0.35}, "initial-state_part_in_r²SCAN_eV": 0.53, "final-state_part_in_r²SCAN_eV": -0.84}], "in_r²SCAN": {"bader_charge_without_and_with_the_hole_e": [0.03, -1.11], "species'_gain_of_bader_electrons_with_the_hole": 0.04, "correction_for_the_hole's_images_already_included_eV": 2.37}}, {"line": "C 1s", "atom": "C8", "which_is": "C in Hf(NEtMe)4, bonded to 3 H and C", "atoms_like_it_with_itself": 2, "bond_lengths_ang": {"H": [1.09, 1.09, 1.09], "C": [1.53]}, "height_over_the_clean_face's_outermost_heavy_atom_ang": 2.2, "binding_energy_eV": {"r²SCAN": 290.37, "HSE06": 290.4, "PBEsol": 290.36}, "shifts": [{"from": "free Hf(NEtMe)4's C bonded to 3 H and C", "eV": {"r²SCAN": 0.28, "HSE06": 0.3, "PBEsol": 0.27}, "initial-state_part_in_r²SCAN_eV": 1.0, "final-state_part_in_r²SCAN_eV": -0.72}], "in_r²SCAN": {"bader_charge_without_and_with_the_hole_e": [-0.03, -1.1], "species'_gain_of_bader_electrons_with_the_hole": 0.06, "range_of_the_like_atoms'_initial-state_shifts_from_this_one_eV": [0.0, 0.13], "correction_for_the_hole's_images_already_included_eV": 2.53}}, {"line": "Si 2p3/2", "atom": "Si9", "which_is": "surface Si bonded to 4 O, and to N of the species", "atoms_like_it_with_itself": 1, "bond_lengths_ang": {"O": [1.68, 1.69, 1.7, 1.84], "species N": [1.86]}, "height_over_the_clean_face's_outermost_heavy_atom_ang": -1.4, "binding_energy_eV": {"r²SCAN": 108.55, "HSE06": 108.63, "PBEsol": 108.27}, "shifts": [{"from": "the substrate's own line", "eV": {"r²SCAN": -0.31, "HSE06": -0.29, "PBEsol": -0.32}, "initial-state_part_in_r²SCAN_eV": 0.14, "final-state_part_in_r²SCAN_eV": -0.45}], "in_r²SCAN": {"bader_charge_without_and_with_the_hole_e": [3.2, 3.25], "correction_for_the_hole's_images_already_included_eV": 2.35}}, {"line": "O 1s", "atom": "O10", "which_is": "surface O bonded to 2 Si, and to Hf of the species", "atoms_like_it_with_itself": 1, "bond_lengths_ang": {"Si": [1.62, 1.84], "species Hf": [2.25]}, "height_over_the_clean_face's_outermost_heavy_atom_ang": -0.7, "binding_energy_eV": {"r²SCAN": 537.37, "HSE06": 537.39, "PBEsol": 537.37}, "shifts": [{"from": "the substrate's own line", "eV": {"r²SCAN": -0.83, "HSE06": -0.78, "PBEsol": -0.8}, "initial-state_part_in_r²SCAN_eV": -0.28, "final-state_part_in_r²SCAN_eV": -0.55}], "in_r²SCAN": {"bader_charge_without_and_with_the_hole_e": [-1.59, -0.93], "correction_for_the_hole's_images_already_included_eV": 2.37}}], "agreement_of_the_functionals": {"shifts_whose_sign_they_agree_on": 8, "shifts_whose_sign_they_disagree_on": 0, "other_shifts_within_0.1_eV_of_zero_in_one_or_more": 2, "their_mean_span": "0.06 eV, or 11% of the shifts' mean size"}, "clean_face's_top_atoms'_binding_energies_in_r²SCAN_eV": ["O bonded to H and Si, 0.0 Å deep: 537.80", "O bonded to H and Si, 0.4 Å deep: 538.92", "Si bonded to 4 O, 1.7 Å deep: 108.88", "O bonded to 2 Si, 2.8 Å deep: 538.15"], "structure": {"about": "In Å, with z along the outward normal. The atoms with lines are numbered, and the rest of the species and the slab's nearest atoms follow.", "cell_ang": [[12.048, 0.0, 0.0], [-0.184, 12.041, 0.0], [0.0, 0.0, 26.0]], "atoms": ["Hf1 0.00 0.00 0.00", "N2 0.80 2.02 -0.74", "C3 0.28 0.89 2.96", "N4 -1.85 -0.43 0.71", "C5 0.74 -3.06 -0.56", "C6 0.25 3.15 0.07", "C7 0.89 -3.88 -1.83", "C8 -2.73 -2.75 1.05", "Si9 0.21 2.07 -2.51", "O10 -1.00 0.86 -1.83", "N 0.96 -1.63 -0.73", "C 2.30 -1.36 -1.27", "H 0.19 -3.55 -2.60", "H 1.90 -3.80 -2.25", "H 0.69 -4.93 -1.63", "H 1.44 -3.45 0.19", "H -0.27 -3.20 -0.16", "H 2.54 -0.30 -1.20", "H 3.07 -1.91 -0.70", "H 2.39 -1.64 -2.32", "C -1.85 -1.61 1.57", "C -3.13 0.26 0.73", "H -2.48 -2.95 0.01", "H -3.79 -2.51 1.09", "H -2.57 -3.66 1.65", "H -2.16 -1.34 2.59", "H -0.81 -1.97 1.67", "H -3.96 -0.41 0.50", "H -3.15 1.05 -0.02", "H -3.33 0.70 1.71", "C 2.28 -1.50 2.98", "C 2.25 -0.22 2.14", "N 0.91 0.25 1.82", "H 1.78 -2.31 2.44", "H 1.77 -1.37 3.94", "H 3.30 -1.81 3.19", "H 2.82 0.57 2.67", "H 2.80 -0.42 1.21", "H -0.73 1.23 2.69", "H 0.84 1.78 3.30", "H 0.18 0.23 3.82", "C -1.26 3.19 0.20", "C 2.27 2.12 -0.61", "H -1.54 4.09 0.75", "H -1.65 2.33 0.74", "H -1.77 3.24 -0.77", "H 0.70 3.07 1.06", "H 0.61 4.08 -0.38", "H 2.59 3.16 -0.64", "H 2.78 1.61 -1.43", "H 2.58 1.69 0.34", "Si -2.00 0.02 -2.78", "O 1.22 3.37 -2.80", "O 0.96 0.82 -3.37", "O -1.05 2.85 -3.34", "H -2.37 7.13 -0.71", "H -1.68 -2.22 -2.64", "O 3.68 4.27 -2.43", "O -4.86 -1.27 -1.71", "H -3.96 -1.66 -1.74", "O -3.43 0.73 -2.68", "O -2.01 6.57 -1.40", "O -1.32 -0.10 -4.25", "O -2.23 -1.53 -2.26", "O 0.91 -4.43 -5.10", "O 0.77 -1.70 -4.64", "O -2.38 7.59 -3.85", "Si 0.29 -0.12 -4.52", "H -5.67 -2.63 -1.19", "Si 2.48 4.03 -3.49", "Si 0.37 -2.97 -5.62", "Si -1.51 4.13 -4.24", "O -5.86 -3.59 -1.09", "O -2.61 4.98 -3.37", "Si -4.92 0.06 -2.63"]}, "run_times": ["the ground state of a slab in VASP, in PBEsol and then r²SCAN and then HSE06, with its answer to a field (150 atoms): 2,148 s on 16 vCPUs (AMD EPYC).", "a core hole of a slab in VASP, in PBEsol and then r²SCAN and then HSE06, 10 runs (150 atoms): 700 to 1,477 s each on 16 vCPUs (AMD EPYC, Intel Xeon)."]}